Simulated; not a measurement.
{"formula": "Cr2RhPt", "space_group": "I-4m2", "property": "Bader charges", "method": {"name": "r²SCAN, with Bader's analysis of the density", "program": "our DFT code", "known_error": "In our tests on over 100 crystals, our DFT code's and VASP's mean charges of an element differed by 0.01 e in the median, and by about 0.3 e at most, in perchlorates, where our DFT code's match a calculation with all the electrons."}, "notes": ["A Bader charge is not an oxidation state: in a salt it's usually smaller, and in an alloy it also counts how the atoms share the space.", "Our own script averages the atoms' charges, and gives any maximum of the density on a bond between two like atoms of a non-metal or metalloid to those atoms.", "Electrons between the atoms, as in an electride, count as an atom's unless the density has a maximum there.", "The values leave out spin–orbit coupling.", "The remaining notes are on the crystal's structure and ground state.", "r²SCAN puts the magnetic metals Cr, Fe and Co too low in energy beside many of their compounds, so one that has been made can seem unstable, most of all where that element is among its competing phases.", "A non-collinear magnetic order, of which none was calculated, may be lower.", "r²SCAN can give a metal moments that are too large, or that the real one lacks, and can choose the wrong order.", "r²SCAN's large moments on Cr made several metals' volumes over 5% too large in our tests."], "caution": "The crystal's structure or ground state is in some doubt; see the notes after the results.", "values": {"mean_charges_e": {"Cr": 0.88, "Rh": -0.63, "Pt": -1.14}, "mean_basin_volumes_Å3": {"Cr": 10.3, "Rh": 16.5, "Pt": 19.1}}, "structure": {"cell": {"a": 3.762, "c": 7.939}, "sites": [["Cr", "2a", 0, 0, 0], ["Cr", "2c", 0, 0.5, 0.25], ["Rh", "2b", 0, 0, 0.5], ["Pt", "2d", 0, 0.5, 0.75]], "relaxed_in": "r²SCAN", "starting_structure": "a calculated one from the Alexandria database"}, "ground_state": {"method": "r²SCAN", "program": "our DFT code", "energy_above_hull_meV_per_atom": 112, "magnetic_order": "antiferromagnetic"}, "notes_on_the_results": {"notes": ["The remaining notes are on the crystal's structure and ground state.", "In its magnetic order, a distortion strains the crystal by up to 1.0% and shifts atoms by up to 0.05 Å, which is averaged out in the structure that is given."]}, "run_times": {"this_property": ["Our DFT code, r²SCAN single point with Bader charges (8 atoms, 1,944 k-points, spin-polarised): 2.4 min on 16 vCPUs (Intel Xeon)."]}}